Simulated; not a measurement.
{"material": "amorphous Al₀.₈Si₀.₂O₁.₆ on InSb", "family": "amorphous insulators on silicon, germanium and other cubic channels", "design": {"channel": "InSb", "host": "Al", "guest": "Si", "share": 0.2, "nitrogen": 0}, "what": "one cell of amorphous Al₀.₈Si₀.₂O₁.₆", "formula": "Al36O72Si9", "method": "Quenched from the melt with the learned potential PET-MAD, which also gave the vibrations, and relaxed with its cell in r²SCAN (our DFT code). The gap with vibrations is from one snapshot, so its difference from the gap at rest is noisy. A gap is at Γ. It passes over one filled level for every 20 anions, and up to as many empty ones that are spread over fewer than ten atoms. Our DFT code is version 0.2.0, and VASP is version 6.6.1, in our patched build r10. PET-MAD gives forces in two ways, as the gradient of its energy and by a quicker direct prediction, which needn't agree with it. This cell was quenched with the gradient, and the glasses in the method's own check against measurements with the direct forces. The optical permittivity is from r²SCAN in VASP.", "check_against_measurements": {"summary": "This method failed its check, against internal photoemission from one group on 12 channels and photoemission from seven groups on silicon. Between channels, a change in the insulator's conduction edge over the channel's valence edge was 0.68 eV off (root mean square), where 0.5 was allowed and predicting no change gives 0.70. A change of insulator was 0.69 eV off for electrons, against 0.64, and 0.87 for holes, against 0.92. Without silica, both were about twice as far off as predicting no change. Against internal photoemission, the conduction edges of insulators other than silica lay 0.5 eV too low on silicon, on average, and 0.5 eV too high on germanium. Barriers for holes were 0.7 eV too high on average, and Al₂O₃'s and HfO₂'s on silicon 0.9 to 2.3 eV too high. Nine of the alloy channels weren't compared, SiGe among them. The channel's gap, which the barrier for electrons subtracts, is unchecked, as are the density, the permittivity and the bonds.", "properties": {}}, "caveats": ["By our own rule, a cell is partly crystallised if its cations' strongest Bragg peak is over half a perfect crystal's. Glassy ones have 0.15 to 0.4 of it, and some lie between.", "The hybrid's gaps of these glasses can miss those of real films by about 2 eV either way. Silica's is 9.9 eV against a measured 8.9 (Afanas'ev and Stesmans, 2000)."], "quench_ps": 13.8, "partly_crystallised": false, "density_g_cm3": 2.683, "optical_permittivity_zz": 2.466, "gap_ev": {"r2scan": 4.769, "hse06": 5.86, "dielectric_dependent_pbe0": 8.199, "dielectric_dependent_pbe0_with_vibrations": 7.726}, "cations": {"Al": {"anions_around": 4.417, "median_bond_angstrom": 1.802}, "Si": {"anions_around": 4.0, "median_bond_angstrom": 1.614}}, "largest_force_left_ev_angstrom": 0.023, "structure_from_learned_potential": {"lattice_angstrom": [[11.388, 0.0, 0.0], [0.0, 11.388, 0.0], [0.0, 0.0, 11.388]], "sites_fractional": [["O", 0.7431, 0.3702, 0.2576], ["O", 0.0719, 0.0693, 0.8884], ["O", 0.384, 0.3458, 0.5383], ["O", 0.8307, 0.145, 0.9324], ["O", 0.6553, 0.1804, 0.3728], ["O", 0.3395, 0.4515, 0.0197], ["O", 0.3243, 0.0705, 0.8944], ["Al", 0.5442, 0.6546, 0.5366], ["O", 0.343, 0.4668, 0.2758], ["O", 0.838, 0.6772, 0.3761], ["O", 0.4765, 0.9424, 0.0156], ["O", 0.6667, 0.9532, 0.7249], ["O", 0.9395, 0.3859, 0.9306], ["O", 0.5218, 0.5214, 0.6128], ["Al", 0.7964, 0.5754, 0.6779], ["O", 0.6831, 0.6117, 0.2288], ["Al", 0.0562, 0.7221, 0.6546], ["Al", 0.2898, 0.1517, 0.3098], ["O", 0.2173, 0.6757, 0.6236], ["Si", 0.7028, 0.3117, 0.3747], ["O", 0.0858, 0.8787, 0.6921], ["Al", 0.9384, 0.3918, 0.5243], ["Si", 0.5112, 0.3993, 0.5472], ["Al", 0.8478, 0.8381, 0.0041], ["Al", 0.7602, 0.2841, 0.6436], ["O", 0.4823, 0.389, 0.868], ["Al", 0.0125, 0.9422, 0.815], ["O", 0.9352, 0.0517, 0.5675], ["O", 0.6248, 0.5326, 0.0105], ["Al", 0.7313, 0.0229, 0.8639], ["Al", 0.9505, 0.8963, 0.2026], ["Al", 0.2554, 0.4834, 0.1454], ["O", 0.0328, 0.2703, 0.529], ["O", 0.2545, 0.7595, 0.3794], ["Si", 0.0074, 0.1659, 0.6188], ["Si", 0.5521, 0.1081, 0.3067], ["Al", 0.494, 0.4496, 0.0144], ["O", 0.901, 0.941, 0.3321], ["O", 0.7176, 0.9268, 0.9847], ["O", 0.5429, 0.3969, 0.1532], ["Al", 0.9696, 0.6783, 0.8795], ["O", 0.9198, 0.2256, 0.7169], ["Al", 0.1894, 0.8908, 0.3255], ["O", 0.5646, 0.0932, 0.8552], ["O", 0.5674, 0.7275, 0.8501], ["Al", 0.3133, 0.3746, 0.8668], ["O", 0.4465, 0.1086, 0.6226], ["O", 0.8119, 0.6971, 0.9317], ["O", 0.7042, 0.6554, 0.5807], ["Al", 0.6743, 0.6358, 0.9038], ["Al", 0.3304, 0.2219, 0.6082], ["Al", 0.8459, 0.6397, 0.2213], ["Al", 0.3228, 0.7464, 0.5272], ["O", 0.4638, 0.7535, 0.6294], ["O", 0.0063, 0.6194, 0.2586], ["O", 0.6357, 0.8304, 0.1918], ["O", 0.5997, 0.3271, 0.6342], ["Al", 0.6081, 0.4059, 0.777], ["O", 0.2076, 0.2704, 0.9573], ["O", 0.2325, 0.2438, 0.1998], ["Al", 0.9527, 0.9173, 0.4697], ["Al", 0.2063, 0.1501, 0.8477], ["O", 0.0097, 0.5133, 0.4818], ["O", 0.0289, 0.1982, 0.0937], ["O", 0.1097, 0.6662, 0.8021], ["O", 0.5952, 0.0693, 0.1815], ["Al", 0.3398, 0.6395, 0.3079], ["Al", 0.4618, 0.3682, 0.2816], ["O", 0.9226, 0.9728, 0.0749], ["O", 0.983, 0.8299, 0.9145], ["O", 0.6066, 0.7415, 0.4061], ["O", 0.0106, 0.7579, 0.5081], ["O", 0.262, 0.4917, 0.7848], ["Si", 0.1466, 0.2711, 0.0912], ["O", 0.408, 0.6341, 0.4532], ["Al", 0.975, 0.4733, 0.0482], ["O", 0.2313, 0.6304, 0.1793], ["Al", 0.1657, 0.9673, 0.5893], ["O", 0.3426, 0.7067, 0.8184], ["O", 0.8679, 0.9815, 0.7809], ["Si", 0.4609, 0.7747, 0.774], ["O", 0.6934, 0.5358, 0.7877], ["O", 0.7235, 0.306, 0.8017], ["O", 0.0333, 0.6176, 0.0179], ["Si", 0.5902, 0.7191, 0.2607], ["O", 0.9184, 0.6626, 0.7214], ["Al", 0.6039, 0.9428, 0.0966], ["O", 0.1069, 0.9515, 0.4483], ["O", 0.5042, 0.0111, 0.3975], ["Al", 0.7493, 0.7551, 0.4719], ["O", 0.4395, 0.9139, 0.7866], ["Al", 0.3936, 0.0247, 0.4983], ["O", 0.1147, 0.4136, 0.1128], ["O", 0.7986, 0.3164, 0.4789], ["O", 0.2786, 0.0048, 0.2862], ["O", 0.7133, 0.1341, 0.6287], ["O", 0.809, 0.8796, 0.5358], ["O", 0.8445, 0.4319, 0.6439], ["Al", 0.9852, 0.6405, 0.4106], ["Al", 0.8623, 0.2792, 0.8585], ["Al", 0.7951, 0.9947, 0.6399], ["Al", 0.0911, 0.6893, 0.1511], ["O", 0.2844, 0.257, 0.7538], ["Al", 0.5795, 0.0785, 0.6959], ["O", 0.8454, 0.5127, 0.1232], ["O", 0.5698, 0.39, 0.4088], ["Si", 0.2407, 0.6268, 0.7627], ["O", 0.135, 0.1059, 0.6653], ["O", 0.876, 0.7713, 0.1437], ["O", 0.2875, 0.1425, 0.4738], ["Si", 0.4481, 0.0066, 0.8962], ["Al", 0.9617, 0.0988, 0.0036], ["O", 0.0976, 0.8387, 0.2059], ["O", 0.4409, 0.2111, 0.2956], ["Al", 0.6915, 0.4741, 0.1515], ["O", 0.3079, 0.9091, 0.5575], ["O", 0.462, 0.6786, 0.2257]]}, "structure_after_r2scan": {"lattice_angstrom": [[11.275, -0.023, -0.021], [-0.023, 11.563, -0.073], [-0.021, -0.073, 11.282]], "sites_fractional": [["O", 0.7467, 0.3756, 0.2569], ["O", 0.0688, 0.0694, 0.8904], ["O", 0.3836, 0.3443, 0.5359], ["O", 0.8259, 0.143, 0.9347], ["O", 0.6601, 0.1843, 0.3668], ["O", 0.3366, 0.4498, 0.0183], ["O", 0.3209, 0.0715, 0.8905], ["Al", 0.5446, 0.6524, 0.5366], ["O", 0.3436, 0.4645, 0.2758], ["O", 0.8388, 0.6801, 0.376], ["O", 0.4705, 0.9435, 0.0177], ["O", 0.6621, 0.9577, 0.721], ["O", 0.9399, 0.3814, 0.9338], ["O", 0.5216, 0.5207, 0.61], ["Al", 0.7982, 0.5734, 0.6776], ["O", 0.683, 0.6135, 0.2277], ["Al", 0.0584, 0.7246, 0.6566], ["Al", 0.29, 0.1496, 0.3068], ["O", 0.2196, 0.6778, 0.624], ["Si", 0.7066, 0.314, 0.3723], ["O", 0.087, 0.8798, 0.6944], ["Al", 0.9425, 0.3916, 0.5266], ["Si", 0.5114, 0.3992, 0.545], ["Al", 0.8459, 0.837, 0.0031], ["Al", 0.7619, 0.2849, 0.6439], ["O", 0.4799, 0.3886, 0.865], ["Al", 0.011, 0.9418, 0.8175], ["O", 0.9357, 0.0524, 0.5676], ["O", 0.6217, 0.5331, 0.0095], ["Al", 0.7284, 0.0207, 0.8649], ["Al", 0.9518, 0.8956, 0.2022], ["Al", 0.2542, 0.4822, 0.1465], ["O", 0.0359, 0.2704, 0.533], ["O", 0.2577, 0.7619, 0.379], ["Si", 0.0081, 0.1658, 0.62], ["Si", 0.5549, 0.1099, 0.3045], ["Al", 0.4922, 0.4475, 0.0128], ["O", 0.9019, 0.9422, 0.3319], ["O", 0.715, 0.9238, 0.9836], ["O", 0.5436, 0.3951, 0.1509], ["Al", 0.9709, 0.6789, 0.8807], ["O", 0.9199, 0.2249, 0.7194], ["Al", 0.1924, 0.8904, 0.3258], ["O", 0.5622, 0.0907, 0.8582], ["O", 0.5735, 0.7319, 0.8501], ["Al", 0.3085, 0.3755, 0.8643], ["O", 0.4443, 0.1119, 0.6238], ["O", 0.8124, 0.6956, 0.9323], ["O", 0.7061, 0.6537, 0.5805], ["Al", 0.6737, 0.6348, 0.9041], ["Al", 0.3286, 0.2235, 0.6062], ["Al", 0.8466, 0.6421, 0.2198], ["Al", 0.3257, 0.7488, 0.5275], ["O", 0.4658, 0.753, 0.6298], ["O", 0.0075, 0.6207, 0.2588], ["O", 0.6329, 0.8296, 0.1912], ["O", 0.601, 0.3292, 0.6324], ["Al", 0.6087, 0.406, 0.777], ["O", 0.2023, 0.2704, 0.9561], ["O", 0.2314, 0.2412, 0.1989], ["Al", 0.9534, 0.9169, 0.4701], ["Al", 0.2027, 0.1512, 0.8448], ["O", 0.0082, 0.5139, 0.4818], ["O", 0.0237, 0.1989, 0.0972], ["O", 0.1133, 0.671, 0.8049], ["O", 0.5983, 0.0675, 0.1793], ["Al", 0.3396, 0.6391, 0.308], ["Al", 0.4611, 0.3654, 0.2792], ["O", 0.9224, 0.9714, 0.0749], ["O", 0.982, 0.8291, 0.9139], ["O", 0.606, 0.7417, 0.4068], ["O", 0.0122, 0.7582, 0.5092], ["O", 0.2564, 0.4914, 0.7826], ["Si", 0.1427, 0.2712, 0.0915], ["O", 0.4071, 0.6336, 0.4532], ["Al", 0.9753, 0.4739, 0.0482], ["O", 0.2321, 0.6275, 0.1802], ["Al", 0.1677, 0.9666, 0.5926], ["O", 0.3489, 0.6995, 0.8212], ["O", 0.8657, 0.9804, 0.7815], ["Si", 0.4629, 0.7742, 0.7758], ["O", 0.6925, 0.5354, 0.7866], ["O", 0.723, 0.3072, 0.8038], ["O", 0.035, 0.6158, 0.0176], ["Si", 0.5895, 0.7192, 0.2599], ["O", 0.9206, 0.661, 0.7213], ["Al", 0.6012, 0.9402, 0.0965], ["O", 0.1088, 0.9501, 0.4499], ["O", 0.5085, 0.0166, 0.3984], ["Al", 0.7497, 0.7551, 0.4744], ["O", 0.4343, 0.9099, 0.789], ["Al", 0.3937, 0.0272, 0.4967], ["O", 0.1128, 0.4121, 0.116], ["O", 0.8025, 0.3159, 0.4785], ["O", 0.281, 0.0037, 0.2857], ["O", 0.7138, 0.1369, 0.6296], ["O", 0.8094, 0.88, 0.537], ["O", 0.8465, 0.4314, 0.6461], ["Al", 0.986, 0.6402, 0.4122], ["Al", 0.8607, 0.2754, 0.8626], ["Al", 0.7935, 0.9973, 0.6389], ["Al", 0.0931, 0.6891, 0.1515], ["O", 0.2815, 0.2591, 0.7525], ["Al", 0.5786, 0.0839, 0.6968], ["O", 0.8451, 0.5161, 0.1212], ["O", 0.571, 0.3887, 0.4065], ["Si", 0.2423, 0.6259, 0.7627], ["O", 0.1362, 0.1052, 0.6676], ["O", 0.8767, 0.7719, 0.1433], ["O", 0.2871, 0.1428, 0.4712], ["Si", 0.4437, 0.0056, 0.8966], ["Al", 0.9581, 0.0978, 0.0069], ["O", 0.0995, 0.8371, 0.2056], ["O", 0.4423, 0.21, 0.2922], ["Al", 0.6915, 0.4761, 0.1509], ["O", 0.311, 0.9111, 0.5572], ["O", 0.461, 0.6767, 0.2236]]}, "run_times": ["r²SCAN and HSE06 on the channel's crystal in our DFT code (8 atoms): 59 s on 16 vCPUs (AMD EPYC).", "melt and quench of the insulator on the channel with PET-MAD, 10 runs (308 atoms): 777 to 3,212 s each on 16 vCPUs (AMD EPYC, Intel Xeon).", "r²SCAN relaxation of the stack in our DFT code, 10 runs (308 atoms): 251 to 1,322 s each on 16 vCPUs (AMD EPYC, Intel Xeon).", "melt, quench and vibrations of the glass with PET-MAD, on its energy's gradient, 6 runs (117 atoms): 5,749 to 5,872 s each on 4 vCPUs (AMD EPYC).", "r²SCAN relaxation of the glass in our DFT code, 6 runs (117 atoms): 71 to 146 s each on 16 vCPUs (AMD EPYC).", "levels of the glass in our DFT code, once with HSE06 and twice with dielectric-dependent PBE0, 6 runs (117 atoms): 137 to 496 s each on 16 vCPUs (AMD EPYC, Intel Xeon)."]}